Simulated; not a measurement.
{"formula": "BaSr2As2", "space_group": "P-3m1", "property": "point defect", "of": {"defect": "As vacancy"}, "method": {"name": "HSE06 supercell at one k-point, with the atoms held where r²SCAN+rVV10 left them after a search in PBEsol, and corrected for its size", "program": "VASP 6.6.1, with our DFT code for the band gap and the permittivities, and pydefect 0.10.1 for the correction", "known_error": "Seven anion vacancies' levels were 0.5 eV from measured ones on average."}, "notes": ["Charges from +3 to +1 were calculated, in a supercell of 50 atoms whose images lie 11.9 Å apart. There, at one mean-value k-point, away from Γ, VASP relaxed six defect structures with PBEsol, and then, with r²SCAN+rVV10, the best at each charge that the defect held. A relaxation stops, often at its first step in the second functional, once it is predicted to gain under 4 meV more in the first or 8 meV in the second, and that gain is counted. One that runs out of steps may have up to 50 meV left. The size correction (after Kumagai and Oba) uses a static permittivity of 13.6 to 15.8 by axis.", "Only the nearest neighbours are listed, so longer bonds may be left out.", "The remaining notes are on the crystal's structure and ground state.", "The gap in r²SCAN+rVV10 is typically 20 to 30% too narrow, by our tests."], "caution": "Some of these results are doubtful; see the notes after them.", "structure": {"cell": {"a": 5.116, "c": 7.905}, "sites": [["Ba", "1a", 0, 0, 0], ["Sr", "2d", "1/3", "2/3", 0.3496], ["As", "2d", "1/3", "2/3", 0.7591]], "relaxed_in": "r²SCAN+rVV10", "starting_structure": "a calculated one from the Alexandria database"}, "values": {"host_band_gap_eV": 2.02, "stable_charges": [3, 2, 1, 0], "further_charges_may_be_stable": true, "transition_levels": [{"charges": "+3/+2", "above_valence_band_eV": 0.01, "below_conduction_band_eV": 2.01}, {"charges": "+2/+1", "above_valence_band_eV": 0.94, "below_conduction_band_eV": 1.09}, {"charges": "+1/0", "above_valence_band_eV": null, "below_conduction_band_eV": null}]}, "ground_state": {"method": "r²SCAN+rVV10", "program": "our DFT code", "energy_above_hull_meV_per_atom": 2, "magnetic_order": "none"}, "notes_on_the_results": {"notes": ["VASP then ran HSE06 on three of the defect's structures and on the perfect cell, with the atoms held. Those are the states that were stable in r²SCAN or might become so, and the hybrid hasn't tested any other charge. The valence-band top is the perfect cell's highest level, moved by r²SCAN's step from its k-point to the true top, and the gap of 2.0 eV is HSE06's by our DFT code.", "As the Fermi level rises through the gap, the defect's charge goes from +3 to +2, then +1, then 0. (+3/+2) lies 0.01 eV above the valence-band top and 2.01 eV below the conduction-band bottom. (+2/+1) lies 0.94 eV above the valence-band top and 1.09 eV below the conduction-band bottom. (+1/0) isn't settled: at a charge of 0, its electron might trap itself in so polar a crystal, and no distortion that would trap it was calculated. It isn't known whether the defect can turn negative.", "Counting from the valence-band top, the study from r²SCAN+rVV10's energies, in the same gap, has (+2/+1) at 0.98 eV; (+1/0) not settled.", "At a charge of +3, one Sr atom nearby moves 1.2 Å away from the site, and then has 4 As at 3.00 to 3.24 Å and 3 Ba at 3.60 to 3.64 Å. At a charge of +2, with one unpaired electron and 39% of the atoms' spin on three Sr, one Sr atom nearby moves 1.1 Å away from the site, and then has 4 As at 3.00 to 3.31 Å and 2 Ba at 3.64 Å. At a charge of +1, one Sr atom nearby moves 1.0 Å away from the site, and then has 4 As at 3.01 to 3.44 Å and 1 Ba at 3.67 Å.", "That near the valence-band top, and at so high a charge, (+3/+2) may not lie in the gap at all, given the error of the correction for the cell's size."]}, "run_times": {"this_property": ["Our DFT code, r²SCAN single point, 2 runs (5 atoms): 7 s (75 k-points) and 9 s (288 k-points) on 4 vCPUs (AMD EPYC).", "Our DFT code, r²SCAN single point with band energies, 4 runs (5 atoms, 75 k-points): from 8 s (bands at 21 k-points) to 12 s (bands at 61 k-points) on 4 vCPUs (AMD EPYC), summing to 38 s.", "Our DFT code, HSE06 single point with band energies (5 atoms, 75 k-points, bands at 3 k-points): 32 s on 16 vCPUs (AMD EPYC).", "Our DFT code, r²SCAN single point with band energies (5 atoms, 144 k-points, bands at 4 k-points): 6 s on 4 vCPUs (AMD EPYC).", "Our DFT code, r²SCAN DFPT Γ-point phonons, permittivity and Born charges with their ground state (5 atoms, 108 k-points, further k-points of its own for the field's response): 24 s on 16 vCPUs (AMD EPYC).", "pydefect, finite-size charge corrections, 12 runs: 2 to 3 s each on 4 vCPUs, summing to 30 s.", "Its runs, timed or not, include those on the perfect crystal, and the semilocal search for the defect's structures."]}}